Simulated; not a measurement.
{"formula": "Ta6C5", "space_group": "C2/m", "property": "optical response and colour of a metal", "method": {"name": "r²SCAN", "program": "dft", "known_error": "In our tests on 21 metals, its reflectance near 633 nm missed the measured one by 4 percentage points in the median, but by 19 to 28 in copper, TiN and AuAl₂, and in an earlier test by 38 in VN."}, "notes": ["The spectrum is that of independent particles, without local fields or spin–orbit coupling. The free electrons' damping isn't calculated, but taken as 0.1 eV. The transitions between bands are smeared by 0.1 eV, and their lifetimes, which would smooth peaks and dips, are left out.", "A reflectance is a flat surface's at normal incidence, and the colour is that of its mirror reflection in daylight. They and ε are means over polarisations. The film is free-standing and has that mean ε, and the sunlight is AM1.5G. The sphere is far smaller than the wavelength, and a value for a range is a mean over photon energy.", "The lowest plasmon is taken as the first energy at which ε₁ rises through zero with an ε₂ under 2, or under 5 if that zero is sharp. The strongest peak of energy loss can lie far higher. Over 8 eV ε₁ often grazes zero, so the plasmon can be many eV wide, and another zero could have counted. Its energy hasn't been tested against measurement."], "structure": {"cell": {"a": 5.447, "b": 9.44, "c": 5.439, "beta": 109.72}, "sites": [["Ta", "4i", 0.2392, 0, 0.7607], ["Ta", "8j", 0.2439, 0.174, 0.2481], ["C", "2a", 0, 0, 0], ["C", "4g", 0, 0.3328, 0], ["C", "4h", 0, 0.1642, 0.5]], "relaxed_in": "r²SCAN", "starting_structure": "a calculated one, made by putting other elements into a structure from the Materials Project or the Crystallography Open Database and relaxing it with the learned potential PET-OMat"}, "values": {"unscreened_plasma_energy_of_free_electrons_eV": 3.9, "least_unscreened_plasma_energy_over_polarisations_eV": 3.45, "polarisation_of_plasmon_and_onset": "in the direction in which the crystal conducts best", "lowest_plasmon_eV": 23.59, "interband_onset_eV": null, "reflectance_percent": {"450 nm": 54, "550 nm": 59, "633 nm": 61, "650 nm": 61}, "permittivity_at_633_nm": {"ε1": -2.1, "ε2": 29}, "interband_ε2": {"0.5 eV": 67, "0.75 eV": 47, "1 eV": 35, "1.25 eV": 36, "1.5 eV": 37, "2 eV": 28, "3 eV": 14, "5 eV": 10}, "plasmonic_quality_−ε1/ε2_at_633_nm": 0.07, "colour_CIELAB": {"L*": 81, "a*": 0, "b*": 4, "C*": 4}, "sunlight_absorbed_by_an_opaque_piece_percent": 39, "daylight_through_a_10_nm_film_percent": 18, "width_of_hyperbolic_range_eV": 0.0, "absorption_of_a_small_sphere_in_water_um2_per_um3": {"400 to 700 nm": 14, "700 to 1350 nm": 3.9}, "mean_interband_ε2_from_800_to_2500_nm": 42}, "ground_state": {"method": "r²SCAN", "program": "dft", "energy_above_hull_meV_per_atom": 0, "magnetic_order": "none"}, "notes_on_the_results": {"notes": ["The free electrons' plasma energy is 3.90 eV (4.2 at 18° from a, 4.0 along b and 3.5 at 38° from c). The plasmon is given for light polarised in the direction in which the crystal conducts best. That polarisation's ε₁ first rises through zero at 1.09 eV, but with an ε₂ of 29 that is too damped to count as a plasmon. The lowest zero that is sharp, or has little loss, is the plasmon at 23.59 eV.", "For light polarised in the direction in which the crystal conducts best, the ε₂ of the transitions between bands is already over 1 at 0.3 eV, the lowest energy that is looked at, so no onset is given. A clear window, in which it stays under 1 just above the plasmon, is looked for only where the plasmon lies under 5 eV.", "At 633 nm, by axis, ε is −5.4 + 27i along b, −2.9 + 30i at 45° from a and 1.9 + 29i at 25° from c. Depending on the polarisation, the reflectance runs from 59 to 62%, a contrast of 3 points.", "The absorption of a small sphere of it in water has no strong, clear peak between 0.5 and 5 eV, but rises to 38 μm² per μm³ by 5 eV. The sphere's plasmon needs ε₁ near −3.5 and a small ε₂.", "From 6.02 eV to 7.78 eV, ε₁ is negative for one polarisation and positive for another, and that is the widest of several such stretches. But to count as hyperbolic it has to be larger in size than ε₂ in both, and no such range is 0.05 eV wide. Within that stretch it comes nearest at 7.04 eV, where ε is −0.61 + 8.2i along b and 0.47 + 8.3i at 3° from a."]}, "run_times": {"this_property": ["r²SCAN single point with independent-particle optics (11 atoms, 8×8×8 k-mesh, 73 empty bands): 12 min on 16 vCPUs (Intel Xeon)."]}}